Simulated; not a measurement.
{"formula": "ZrTiTe4", "space_group": "C2/m", "property": "relaxed structure and formation energy", "method": {"name": "r²SCAN+rVV10", "program": "dft", "known_error": "On layered crystals in our tests, it missed measured formation enthalpies by 0.08 eV per atom and volumes by 1.9% on average. Its competing phases and elements may have used any of our builds. Put on one zero, their energies agreed within 0.13 meV per atom in nine of ten, but about one magnetic run in fifty ended in another state."}, "notes": ["A learned potential took the relaxation's first steps, and DFT finished it. No distortion of lower symmetry was looked for, except any that an order of spins or orbitals brings, so the crystal may be unstable against one.", "The values with spin–orbit coupling rest on a further run, with no atom moved. All the others leave it out.", "The hull is built from a list of measured and predicted phases of these elements, in the same method. Most of those were relaxed by a learned potential and then loosely by DFT, which in a few left the potential's cell as it was.", "In our tests the cohesive energies of 22 transition metals missed by 0.4 eV per atom on average, and a compound carries its elements' errors in proportion.", "The states at the Fermi level are averaged over about 0.1 eV.", "A label such as Te1 counts that element's sites, in the structure's order.", "The formation energy is relative to ω-Zr (lower in r²SCAN+rVV10 than its usual form), ω-Ti (lower in r²SCAN+rVV10 than its usual form) and trigonal Te."], "structure": {"cell": {"a": 14.926, "b": 3.884, "c": 6.754, "beta": 116.72}, "sites": [["Zr", "2a", 0, 0, 0], ["Ti", "2d", 0, 0.5, 0.5], ["Te", "4i", 0.1282, 0, 0.7842], ["Te", "4i", 0.3683, 0, 0.6917]], "relaxed_in": "r²SCAN+rVV10", "before_relaxation": {"source": "a calculated one from the Alexandria database", "space_group": "C2/m", "cell": {"a": 15.256, "b": 3.861, "c": 6.735, "beta": 115.72}, "sites": [["Zr", "2a", 0, 0, 0], ["Ti", "2d", 0, 0.5, 0.5], ["Te", "4i", 0.1266, 0, 0.7813], ["Te", "4i", 0.3693, 0, 0.6934]]}}, "values": {"formation_energy_eV_per_atom": -0.928, "energy_above_hull_meV_per_atom": 15, "cohesive_energy_eV_per_atom": 4.41, "band_gap_eV": 0.0, "states_at_fermi_level_per_eV_per_atom": 0.32, "unenhanced_sommerfeld_coefficient_mJ_per_K2_per_mol_of_atoms": 0.75, "density_g_per_cm3": 6.17, "volume_Å3_per_atom": 29.15, "magnetic_order": "none", "formation_energy_with_spin_orbit_eV_per_atom": -0.924, "band_gap_with_spin_orbit_eV": 0.0, "states_at_fermi_level_with_spin_orbit_per_eV_per_atom": 0.33, "dimensions_of_bonding": 2, "is_polar": false, "nearest_neighbours_Å": {"Ti–Te": 2.8, "Zr–Te": 2.88}, "neighbours": {"Zr": "6 Te at 2.88 Å [ZrTe₆ octahedron, angles 85 to 95°]", "Ti": "6 Te at 2.80 Å [TiTe₆ octahedron, angles 85 to 95°]", "Te1": "2 Ti at 2.80 Å and 1 Zr at 2.88 Å", "Te2": "1 Ti at 2.80 Å and 2 Zr at 2.88 Å"}, "shortest_distances_of_other_pairs_Å": {"Zr–Zr": 3.88, "Ti–Ti": 3.88, "Zr–Ti": 3.9}, "lowest_mixture_of_other_formulas": [{"formula": "TiTe2", "space_group": "P-3m1", "share_of_atoms": 0.5, "formation_energy_eV_per_atom": -0.83, "structure_is_from": "the Materials Project"}, {"formula": "ZrTe2", "space_group": "P-3m1", "share_of_atoms": 0.5, "formation_energy_eV_per_atom": -1.057, "structure_is_from": "the Materials Project"}], "energy_above_that_mixture_meV_per_atom": 15}, "notes_on_the_results": {"notes": ["Through its 6 Te, Zr shares edges with 2 Zr and 4 Ti. Through its 6 Te, Ti shares edges with 4 Zr and 2 Ti.", "The strongest bonds, judged by their lengths, form layers, and the shortest contact between those is Te–Te at 3.84 Å.", "Another structure of this formula, one from the Materials Project in space group P2/m, lies 1 meV per atom below the crystal, which counts as a tie, and has nearly the same volume.", "No lower state came from starting with parallel or opposed spins."]}, "run_times": {"relaxation_and_ground_state": ["The learned potential PET-MAD, first guess at the structure, which DFT may not use (6 atoms): 13 s on 4 vCPUs (AMD EPYC).", "r²SCAN+rVV10 single point, 4 runs (6 atoms): from 10 s (192 k-points, light settings) to 16 s (48 k-points, spin-polarised) on 4 vCPUs (AMD EPYC), summing to 46 s.", "r²SCAN+rVV10 single point, 7 runs (spin-polarised, light settings): from 6 s (6 atoms, 192 k-points) to 21 s (12 atoms, 120 k-points) on 16 vCPUs (AMD EPYC), summing to 86 s.", "r²SCAN+rVV10 relaxation, 2 runs (6 atoms): 14 s (240 k-points, 7 steps) and 19 s (512 k-points, 6 steps) on 16 vCPUs (AMD EPYC).", "r²SCAN+rVV10 single point with band energies (6 atoms, 240 k-points, bands at 372 k-points): 11 s on 16 vCPUs (AMD EPYC).", "r²SCAN+rVV10 single point with density of states (6 atoms, 135 k-points, 1,080-point k-mesh for the density of states): 7 s on 16 vCPUs (AMD EPYC).", "r²SCAN+rVV10+SOC single point with density of states (6 atoms, 135 k-points, 1,080-point k-mesh for the density of states): 31 s on 16 vCPUs (AMD EPYC).", "Together these used 49 vCPU-minutes."]}}